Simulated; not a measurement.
{"formula": "YAgGa", "space_group": "C2/m", "property": "optical response and colour of a metal", "method": {"name": "r²SCAN", "program": "dft", "known_error": "In our tests on 21 metals, its reflectance near 633 nm missed the measured one by 4 percentage points in the median, but by 19 to 28 in copper, TiN and AuAl₂, and in an earlier test by 38 in VN."}, "notes": ["The spectrum is that of independent particles, without local fields or spin–orbit coupling. The free electrons' damping isn't calculated, but taken as 0.1 eV. The transitions between bands are smeared by 0.1 eV, and their lifetimes, which would smooth peaks and dips, are left out.", "A reflectance is a flat surface's at normal incidence, and the colour is that of its mirror reflection in daylight. They and ε are means over polarisations. The film is free-standing and has that mean ε, and the sunlight is AM1.5G. The sphere is far smaller than the wavelength, and a value for a range is a mean over photon energy.", "r²SCAN puts the filled d bands of Ag too high, so any transitions from them begin too low, in a true metal by some tenths of an eV.", "The lowest plasmon is taken as the first energy at which ε₁ rises through zero with an ε₂ under 2, or under 5 if that zero is sharp. The strongest peak of energy loss can lie far higher. Over 8 eV ε₁ often grazes zero, so the plasmon can be many eV wide, and another zero could have counted. Its energy hasn't been tested against measurement."], "caution": "The crystal's structure or ground state is in some doubt; see the notes after the results.", "values": {"unscreened_plasma_energy_of_free_electrons_eV": 3.98, "least_unscreened_plasma_energy_over_polarisations_eV": 3.3, "polarisation_of_plasmon_and_onset": "in the direction in which the crystal conducts best", "lowest_plasmon_eV": 12.82, "interband_onset_eV": null, "reflectance_percent": {"450 nm": 41, "550 nm": 48, "633 nm": 53, "650 nm": 55}, "permittivity_at_633_nm": {"ε1": -4.2, "ε2": 13}, "interband_ε2": {"0.5 eV": 52, "0.75 eV": 40, "1 eV": 34, "1.25 eV": 30, "1.5 eV": 20, "2 eV": 13, "3 eV": 8.7, "5 eV": 8.4}, "plasmonic_quality_−ε1/ε2_at_633_nm": 0.32, "colour_CIELAB": {"L*": 75, "a*": 1, "b*": 8, "C*": 8}, "sunlight_absorbed_by_an_opaque_piece_percent": 43, "daylight_through_a_10_nm_film_percent": 36, "width_of_hyperbolic_range_eV": 0.0, "absorption_of_a_small_sphere_in_water_um2_per_um3": {"400 to 700 nm": 22, "700 to 1350 nm": 6.0}, "mean_interband_ε2_from_800_to_2500_nm": 35}, "structure": {"cell": {"a": 10.501, "b": 4.504, "c": 7.184, "beta": 132.12}, "sites": [["Y", "4i", 0.0345, 0, 0.2905], ["Ag", "4i", 0.3269, 0, 0.2783], ["Ga", "4i", 0.3421, 0, 0.8835]], "relaxed_in": "r²SCAN", "starting_structure": "a calculated one from the Materials Project"}, "ground_state": {"method": "r²SCAN", "program": "dft", "energy_above_hull_meV_per_atom": 29, "magnetic_order": "none"}, "notes_on_the_results": {"notes": ["The free electrons' plasma energy is 3.98 eV (4.4 along b, 4.2 along a and 3.3 perpendicular to the ab plane). The plasmon is given for light polarised in the direction in which the crystal conducts best. That polarisation's ε₁ first rises through zero at 2.05 eV, but with an ε₂ of 7.9 that is too damped to count as a plasmon. The lowest zero that is sharp, or has little loss, is the plasmon at 12.82 eV.", "Up to 8 eV, the mean ε₂ of the transitions between bands has local peaks of 53 at 0.6 eV and 11 at 3.8 eV. For light polarised in the direction in which the crystal conducts best, the ε₂ of the transitions between bands is already over 1 at 0.3 eV, the lowest energy that is looked at, so no onset is given. A clear window, in which it stays under 1 just above the plasmon, is looked for only where the plasmon lies under 5 eV.", "At 633 nm, by axis, ε is −9.8 + 14i at 13° from c, −1.6 + 17i at 56° from a and −1.2 + 8.0i along b. Depending on the polarisation, the reflectance runs from 42 to 65%, a contrast of 23 points.", "The absorption of a small sphere of it in water has no strong, clear peak between 0.5 and 5 eV, but rises to 63 μm² per μm³ by 5 eV. The sphere's plasmon needs ε₁ near −3.5 and a small ε₂.", "From 2.05 eV to 3.59 eV, ε₁ is negative for one polarisation and positive for another, and that is the widest of several such stretches. But to count as hyperbolic it has to be larger in size than ε₂ in both, and no such range is 0.05 eV wide. Within that stretch it comes nearest at 2.28 eV, where ε is −5.3 + 9.8i at 19° from c and 2.5 + 9.0i along b.", "The remaining notes are on the crystal's structure and ground state.", "The crystal lies 29 meV per atom above another structure of this formula, one built by analogy with a form of CeAgGa, in space group Imm2."]}, "run_times": {"this_property": ["r²SCAN single point with independent-particle optics (6 atoms, 500 k-points, 250-point k-mesh for the optics, 91 bands, k·p interpolation between the k-points): 1.9 min on 4 vCPUs (Intel Xeon)."]}}